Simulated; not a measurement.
{"formula": "BaZr4(PO4)6", "space_group": "R-3", "property": "point defect", "of": {"defect": "K on Ba's site"}, "method": {"name": "r²SCAN supercell at one k-point, searched from several starting structures in PBEsol, corrected for its size, and set against HSE06's band edges", "program": "VASP 6.6.1, with our DFT code for the band edges and the permittivity, and pydefect 0.10.1 for the correction", "known_error": "Twenty-four acceptors' levels were 0.26 eV from measured ones on average, and mostly too deep; formation energies were 0.5 eV off for Schottky and Frenkel pairs, nearly all in halides, and a like calculation of neutral oxygen vacancies was 0.8 eV off."}, "notes": ["Charges from +1 to −1 were calculated, in a supercell of 105 atoms whose images lie 9.5 Å apart. There, at one mean-value k-point, away from Γ, VASP relaxed ten defect structures with PBEsol, and then, with r²SCAN, the best at each charge that the defect held. A relaxation stops, often at its first step in the second functional, once it is predicted to gain under 4 meV more in the first or 8 meV in the second, and that gain is counted. One that runs out of steps may have up to 50 meV left. The size correction (after Kumagai and Oba) uses a static permittivity of 9.3 to 12.1 by axis.", "Only the nearest neighbours are listed, so longer bonds may be left out.", "The remaining notes are on the crystal's structure and ground state.", "The gap in r²SCAN is typically 20 to 30% too narrow, by our tests."], "caution": "Some of these results are doubtful; see the notes after them.", "values": {"stable_charges": null, "transition_levels": null, "formation_energy_with_fermi_level_at_valence_band_top_eV": null, "formation_energy_with_fermi_level_in_mid_gap_eV": null}, "structure": {"cell": {"a": 8.673, "c": 24.121}, "sites": [["Ba", "3a", 0, 0, 0], ["Zr", "6c", 0, 0, 0.1509], ["Zr", "6c", 0, 0, 0.3522], ["P", "18f", 0.0049, 0.2885, 0.7483], ["O", "18f", -0.0201, 0.1818, 0.8013], ["O", "18f", -0.0047, 0.8129, 0.9073], ["O", "18f", 0.0733, 0.223, 0.7002], ["O", "18f", 0.0573, 0.2194, 0.3989]], "relaxed_in": "r²SCAN", "starting_structure": "a measured one from the Crystallography Open Database"}, "ground_state": {"method": "r²SCAN", "program": "our DFT code", "energy_above_hull_meV_per_atom": 0, "magnetic_order": "none"}, "notes_on_the_results": {"notes": ["The band edges are HSE06's, by our DFT code, 6.4 eV apart. Aligned by the mean electrostatic potential, HSE06's valence-band top lies 0.82 eV below r²SCAN's, and its conduction-band bottom 0.37 eV above r²SCAN's, whose gap is 5.24 eV with the supercell's settings. Unless it is said below, a deep level stays put while those edges move, so its depth changes by that edge's shift.", "The defect's levels aren't settled, since at a charge of 0 a run didn't finish or didn't settle.", "The study goes on without counting those runs of the defect, so none of the numbers below is settled. As the Fermi level rises through the gap, the defect's charge goes from 0 to −1. (0/−1) lies 1.37 eV above the valence-band top and 5.06 eV below the conduction-band bottom: its hole traps itself on a pair of O that were 2.49 Å apart. That comes from the closed shell's own orbital, counted from the band edge, which avoids the self-interaction that spreads such a carrier. This level moves with that edge, so HSE06's shift is no part of its depth. A missing state could only deepen the acceptor level.", "At a charge of −1, it has 6 O at 2.78 to 2.81 Å, where Ba had 6 O at 2.75 Å. At a charge of 0 the defect has the trapped hole. It is shared by two O, which close from 2.49 to 2.31 Å and hold 56% and 31% of its orbital.", "Formation energy, not settled: −0.58 eV with the Fermi level in mid-gap (1.26 eV at the valence-band top and −3.80 eV at the conduction-band bottom), under the conditions of growth that favour the defect most, with chemical potentials, counted from the elements at 0 K, of −4.26 eV for K and −7.77 eV for Ba, in equilibrium with O₂ gas at 1000 K and 1 bar, solid ZrP₂O₇ (structure by analogy), solid Zr₂O(PO₄)₂ from the Materials Project and solid KZr₂(PO₄)₃ from the Materials Project. Where the energy is below zero, the defect would form until it had moved the Fermi level.", "At a charge of 0 the defect can capture an electron from the conduction-band bottom, which frees 5.06 eV. Its luminescence isn't settled, since its levels aren't, so these numbers are only for information. The atoms then move, by 4.0 amu^½ Å in mass-weighted distance, and give 1.56 eV to phonons, so the emission peaks at 3.50 eV. Of that relaxation, 0.40 eV is the correction for the cell's size, mostly for the ions' polarisation beyond it. The motion and its forces are only those within the cell. By the forces that set off that motion, the phonons' mean energy is 76 meV, and so the Huang–Rhys factor is 21. That makes the band 0.81 eV wide at half its height in the cold, and 0.85 eV at 300 K. The two states' parabolas cross 2.0 eV up, which is the classical barrier to capture without light. Any error in HSE06's gap passes into these energies.", "At a charge of 0 at least one starting structure didn't settle, or rearranged the whole cell, and is left out."]}, "run_times": {"this_property": ["Our DFT code, r²SCAN single point (35 atoms, 25 k-points): 15 s on 4 vCPUs (AMD EPYC).", "Our DFT code, HSE06 single point with band energies (35 atoms, 16 k-points, bands at 2 k-points): 2.0 min on 16 vCPUs (AMD EPYC).", "Our DFT code, r²SCAN single point with band energies (35 atoms, 50 k-points, bands at 4 k-points): 12 s on 16 vCPUs (AMD EPYC).", "Our DFT code, r²SCAN DFPT Γ-point phonons, permittivity and Born charges with their ground state (35 atoms, 25 k-points, further k-points of its own for the field's response): 83 s on 16 vCPUs (AMD EPYC).", "pydefect, finite-size charge corrections, 16 runs: 2 to 4 s each on 4 vCPUs (Intel Xeon), summing to 40 s.", "Its runs, timed or not, include those on the perfect crystal, and any on an element, but not those behind its hull of competing phases."]}}